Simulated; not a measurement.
{"formula": "Rb2Cr2O7", "space_group": "C2/c", "property": "infrared spectrum", "method": {"name": "r²SCAN, from the harmonic vibrations at Γ and the Born charges", "program": "dft", "known_error": "In our tests of r²SCAN on 200 measured infrared and Raman lines of 41 crystals, half of the frequencies were within 1.6% and nine in ten within 7%, soft ones worst, but no intensity was compared with a measurement."}, "notes": ["By symmetry, the optical modes are 16Ag + 17Bg, seen in Raman spectra alone; and 15Au + 15Bu, seen in infrared spectra alone.", "Only a few kinds of bond are examined in naming a mode's motion, so it may also stretch others.", "The lines are at their harmonic, transverse frequencies. Stability away from Γ wasn't calculated. Intensities are areas, averaged over directions and for a mole of the formula as it's written. A relative one has the largest as 100, and is null where symmetry forbids the line. Brackets give the direction of the field that is absorbed. Only the main shares of the kinetic energy are given.", "The remaining notes are on the crystal's structure and ground state.", "In a chromate or an alkali metal's vanadate, the gap in r²SCAN can be too wide, as four were by 15 to 23% in our tests."], "caution": "Some of these results are doubtful; see the notes after them.", "structure": {"cell": {"a": 13.326, "b": 7.605, "c": 7.712, "beta": 91.57}, "sites": [["Rb", "8f", 0.1461, 0.1453, 0.3516], ["Cr", "8f", 0.101, 0.3289, 0.859], ["O", "4e", 0, 0.5632, 0.25], ["O", "8f", 0.0585, 0.2016, 0.0073], ["O", "8f", 0.1583, 0.2093, 0.7203], ["O", "8f", 0.1763, 0.4737, 0.9397]], "relaxed_in": "r²SCAN", "starting_structure": "a measured one from the Crystallography Open Database"}, "values": {"infrared_active_lines": 30, "strongest_line_cm-1": 779, "its_intensity_km_per_mol": 1376, "total_intensity_km_per_mol": 4258, "highest_polar_longitudinal_frequency_cm-1": 1040, "lines": [{"frequency_cm-1": 23, "symmetry": "Bg", "relative_intensity": null, "raman_active": true, "kinetic_energy": "Rb 53%, O 31%, Cr 16%"}, {"frequency_cm-1": 42, "symmetry": "Bg", "relative_intensity": null, "raman_active": true, "kinetic_energy": "O 38%, Cr 34%, Rb 28%", "motion": "shifts Cr₂O₇ groups"}, {"frequency_cm-1": 42, "symmetry": "Bu (⊥ b)", "relative_intensity": 0, "raman_active": false, "kinetic_energy": "Rb 57%, O 28%, Cr 16%"}, {"frequency_cm-1": 48, "symmetry": "Ag", "relative_intensity": null, "raman_active": true, "kinetic_energy": "Rb 73%, O 17%"}, {"frequency_cm-1": 53, "symmetry": "Ag", "relative_intensity": null, "raman_active": true, "kinetic_energy": "Rb 51%, O 30%, Cr 19%"}, {"frequency_cm-1": 57, "symmetry": "Au (∥ b)", "relative_intensity": 0, "raman_active": false, "kinetic_energy": "Rb 48%, O 47%"}, {"frequency_cm-1": 60, "symmetry": "Bg", "relative_intensity": null, "raman_active": true, "kinetic_energy": "Rb 48%, O 29%, Cr 23%"}, {"frequency_cm-1": 68, "symmetry": "Bu (⊥ b)", "relative_intensity": 3, "raman_active": false, "kinetic_energy": "O 56%, Rb 31%"}, {"frequency_cm-1": 71, "symmetry": "Au (∥ b)", "relative_intensity": 1, "raman_active": false, "kinetic_energy": "Rb 68%, O 20%"}, {"frequency_cm-1": 71, "symmetry": "Ag", "relative_intensity": null, "raman_active": true, "kinetic_energy": "Rb 78%, O 17%"}, {"frequency_cm-1": 76, "symmetry": "Bg", "relative_intensity": null, "raman_active": true, "kinetic_energy": "O 49%, Rb 36%, Cr 16%", "motion": "turns Cr₂O₇ groups"}, {"frequency_cm-1": 85, "symmetry": "Ag", "relative_intensity": null, "raman_active": true, "kinetic_energy": "O 60%, Rb 31%"}, {"frequency_cm-1": 85, "symmetry": "Bg", "relative_intensity": null, "raman_active": true, "kinetic_energy": "Rb 58%, O 24%, Cr 18%"}, {"frequency_cm-1": 87, "symmetry": "Au (∥ b)", "relative_intensity": 0, "raman_active": false, "kinetic_energy": "Rb 55%, O 32%"}, {"frequency_cm-1": 90, "symmetry": "Ag", "relative_intensity": null, "raman_active": true, "kinetic_energy": "O 46%, Cr 32%, Rb 22%"}, {"frequency_cm-1": 93, "symmetry": "Bu (⊥ b)", "relative_intensity": 3, "raman_active": false, "kinetic_energy": "Rb 62%, O 23%, Cr 15%"}, {"frequency_cm-1": 94, "symmetry": "Au (∥ b)", "relative_intensity": 2, "raman_active": false, "kinetic_energy": "Rb 53%, O 30%, Cr 16%"}, {"frequency_cm-1": 104, "symmetry": "Bu (⊥ b)", "relative_intensity": 3, "raman_active": false, "kinetic_energy": "O 42%, Rb 35%, Cr 23%"}, {"frequency_cm-1": 115, "symmetry": "Bg", "relative_intensity": null, "raman_active": true, "kinetic_energy": "Rb 54%, O 31%"}, {"frequency_cm-1": 125, "symmetry": "Bg", "relative_intensity": null, "raman_active": true, "kinetic_energy": "O 77%", "motion": "turns Cr₂O₇ groups"}, {"frequency_cm-1": 129, "symmetry": "Bu (⊥ b)", "relative_intensity": 0, "raman_active": false, "kinetic_energy": "O 88%", "motion": "bends Cr₂O₇ groups"}, {"frequency_cm-1": 133, "symmetry": "Bg", "relative_intensity": null, "raman_active": true, "kinetic_energy": "O 88%", "motion": "bends Cr₂O₇ groups"}, {"frequency_cm-1": 134, "symmetry": "Au (∥ b)", "relative_intensity": 2, "raman_active": false, "kinetic_energy": "O 65%, Rb 21%", "motion": "bends Cr₂O₇ groups"}, {"frequency_cm-1": 137, "symmetry": "Ag", "relative_intensity": null, "raman_active": true, "kinetic_energy": "O 71%, Cr 15%", "motion": "bends Cr₂O₇ groups"}, {"frequency_cm-1": 141, "symmetry": "Au (∥ b)", "relative_intensity": 0, "raman_active": false, "kinetic_energy": "O 72%, Cr 18%", "motion": "bends Cr₂O₇ groups"}, {"frequency_cm-1": 141, "symmetry": "Ag", "relative_intensity": null, "raman_active": true, "kinetic_energy": "O 56%, Rb 31%"}, {"frequency_cm-1": 143, "symmetry": "Bu (⊥ b)", "relative_intensity": 2, "raman_active": false, "kinetic_energy": "O 75%, Rb 19%"}, {"frequency_cm-1": 232, "symmetry": "Ag", "relative_intensity": null, "raman_active": true, "kinetic_energy": "O 79%, Cr 21%", "motion": "bends Cr₂O₇ groups"}, {"frequency_cm-1": 234, "symmetry": "Au (∥ b)", "relative_intensity": 0, "raman_active": false, "kinetic_energy": "O 84%, Cr 16%", "motion": "bends Cr₂O₇ groups"}, {"frequency_cm-1": 237, "symmetry": "Bg", "relative_intensity": null, "raman_active": true, "kinetic_energy": "O 82%, Cr 18%", "motion": "bends Cr₂O₇ groups"}, {"frequency_cm-1": 242, "symmetry": "Ag", "relative_intensity": null, "raman_active": true, "kinetic_energy": "O 83%, Cr 17%", "motion": "bends Cr₂O₇ groups"}, {"frequency_cm-1": 242, "symmetry": "Au (∥ b)", "relative_intensity": 0, "raman_active": false, "kinetic_energy": "O 83%, Cr 17%", "motion": "bends Cr₂O₇ groups"}, {"frequency_cm-1": 243, "symmetry": "Bu (⊥ b)", "relative_intensity": 0, "raman_active": false, "kinetic_energy": "O 80%, Cr 19%", "motion": "bends Cr₂O₇ groups"}, {"frequency_cm-1": 342, "symmetry": "Bu (⊥ b)", "relative_intensity": 0, "raman_active": false, "kinetic_energy": "O 95%", "motion": "bends Cr₂O₇ groups"}, {"frequency_cm-1": 342, "symmetry": "Bg", "relative_intensity": null, "raman_active": true, "kinetic_energy": "O 99%", "motion": "bends Cr₂O₇ groups"}, {"frequency_cm-1": 380, "symmetry": "Ag", "relative_intensity": null, "raman_active": true, "kinetic_energy": "O 87%", "motion": "bends Cr₂O₇ groups"}, {"frequency_cm-1": 381, "symmetry": "Bu (⊥ b)", "relative_intensity": 1, "raman_active": false, "kinetic_energy": "O 84%, Cr 16%", "motion": "bends Cr₂O₇ groups"}, {"frequency_cm-1": 381, "symmetry": "Au (∥ b)", "relative_intensity": 0, "raman_active": false, "kinetic_energy": "O 87%", "motion": "bends Cr₂O₇ groups"}, {"frequency_cm-1": 387, "symmetry": "Ag", "relative_intensity": null, "raman_active": true, "kinetic_energy": "O 89%", "motion": "bends Cr₂O₇ groups"}, {"frequency_cm-1": 387, "symmetry": "Bu (⊥ b)", "relative_intensity": 3, "raman_active": false, "kinetic_energy": "O 78%, Cr 22%", "motion": "bends Cr₂O₇ groups"}, {"frequency_cm-1": 388, "symmetry": "Au (∥ b)", "relative_intensity": 1, "raman_active": false, "kinetic_energy": "O 85%", "motion": "bends Cr₂O₇ groups"}, {"frequency_cm-1": 393, "symmetry": "Bg", "relative_intensity": null, "raman_active": true, "kinetic_energy": "O 84%, Cr 16%", "motion": "bends Cr₂O₇ groups"}, {"frequency_cm-1": 398, "symmetry": "Bg", "relative_intensity": null, "raman_active": true, "kinetic_energy": "O 79%, Cr 21%", "motion": "bends Cr₂O₇ groups"}, {"frequency_cm-1": 404, "symmetry": "Bu (⊥ b)", "relative_intensity": 0, "raman_active": false, "kinetic_energy": "O 86%", "motion": "bends Cr₂O₇ groups"}, {"frequency_cm-1": 408, "symmetry": "Ag", "relative_intensity": null, "raman_active": true, "kinetic_energy": "O 83%, Cr 17%", "motion": "bends Cr₂O₇ groups"}, {"frequency_cm-1": 412, "symmetry": "Bg", "relative_intensity": null, "raman_active": true, "kinetic_energy": "O 84%, Cr 16%", "motion": "bends Cr₂O₇ groups"}, {"frequency_cm-1": 412, "symmetry": "Au (∥ b)", "relative_intensity": 0, "raman_active": false, "kinetic_energy": "O 84%, Cr 16%", "motion": "bends Cr₂O₇ groups"}, {"frequency_cm-1": 596, "symmetry": "Au (∥ b)", "relative_intensity": 2, "raman_active": false, "kinetic_energy": "O 61%, Cr 39%", "motion": "stretches Cr–O symmetrically"}, {"frequency_cm-1": 601, "symmetry": "Ag", "relative_intensity": null, "raman_active": true, "kinetic_energy": "O 61%, Cr 39%", "motion": "stretches Cr–O symmetrically"}, {"frequency_cm-1": 779, "symmetry": "Bu (⊥ b)", "relative_intensity": 100, "raman_active": false, "kinetic_energy": "O 78%, Cr 22%", "motion": "stretches Cr–O antisymmetrically"}, {"frequency_cm-1": 783, "symmetry": "Bg", "relative_intensity": null, "raman_active": true, "kinetic_energy": "O 77%, Cr 23%", "motion": "stretches Cr–O antisymmetrically"}, {"frequency_cm-1": 948, "symmetry": "Bu (⊥ b)", "relative_intensity": 11, "raman_active": false, "kinetic_energy": "O 96%", "motion": "stretches Cr–O symmetrically"}, {"frequency_cm-1": 949, "symmetry": "Bg", "relative_intensity": null, "raman_active": true, "kinetic_energy": "O 96%", "motion": "stretches Cr–O symmetrically"}, {"frequency_cm-1": 970, "symmetry": "Ag", "relative_intensity": null, "raman_active": true, "kinetic_energy": "O 70%, Cr 30%", "motion": "stretches Cr–O antisymmetrically"}, {"frequency_cm-1": 973, "symmetry": "Au (∥ b)", "relative_intensity": 20, "raman_active": false, "kinetic_energy": "O 84%, Cr 16%", "motion": "stretches Cr–O"}, {"frequency_cm-1": 974, "symmetry": "Bu (⊥ b)", "relative_intensity": 84, "raman_active": false, "kinetic_energy": "O 68%, Cr 32%", "motion": "stretches Cr–O antisymmetrically"}, {"frequency_cm-1": 980, "symmetry": "Ag", "relative_intensity": null, "raman_active": true, "kinetic_energy": "O 83%, Cr 17%", "motion": "stretches Cr–O"}, {"frequency_cm-1": 983, "symmetry": "Au (∥ b)", "relative_intensity": 1, "raman_active": false, "kinetic_energy": "O 68%, Cr 32%", "motion": "stretches Cr–O antisymmetrically"}, {"frequency_cm-1": 984, "symmetry": "Bg", "relative_intensity": null, "raman_active": true, "kinetic_energy": "O 67%, Cr 33%", "motion": "stretches Cr–O antisymmetrically"}, {"frequency_cm-1": 1000, "symmetry": "Au (∥ b)", "relative_intensity": 46, "raman_active": false, "kinetic_energy": "O 69%, Cr 31%", "motion": "stretches Cr–O antisymmetrically"}, {"frequency_cm-1": 1003, "symmetry": "Ag", "relative_intensity": null, "raman_active": true, "kinetic_energy": "O 68%, Cr 32%", "motion": "stretches Cr–O antisymmetrically"}, {"frequency_cm-1": 1006, "symmetry": "Bu (⊥ b)", "relative_intensity": 20, "raman_active": false, "kinetic_energy": "O 67%, Cr 33%", "motion": "stretches Cr–O antisymmetrically"}, {"frequency_cm-1": 1009, "symmetry": "Bg", "relative_intensity": null, "raman_active": true, "kinetic_energy": "O 68%, Cr 32%", "motion": "stretches Cr–O antisymmetrically"}]}, "ground_state": {"method": "r²SCAN", "program": "dft", "energy_above_hull_meV_per_atom": 0, "magnetic_order": "none"}, "notes_on_the_results": {"notes": ["The second strongest line, at 974 cm⁻¹, is 84% as strong as the strongest, so a small error could make them change places.", "The Born charges, as means over directions and each element's atoms, are 1.38 for Rb, 2.88 for Cr and −1.22 for O. A line's dipole needn't follow from the mean Born charges, since their principal values run from 2.41 to 3.49 for Cr and from −3.78 to −0.44 for O."]}, "run_times": {"this_property": ["r²SCAN DFPT Γ-point phonons, permittivity and Born charges with their ground state (22 atoms, 3×3×3 k-mesh, further k-points of its own for the field's response): 5.9 min on 4 vCPUs (Intel Xeon Platinum 8175M)."]}}